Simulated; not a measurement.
{"formula": "Tl5AtF8", "space_group": "I-4", "property": "band gap", "method": {"name": "HSE06, without phonons or spin–orbit coupling, but for the values that name the coupling", "program": "dft", "known_error": "In our tests on ten halides of Tl or Pb, HSE06 without spin–orbit coupling missed the measured gap by 0.3 eV on average, either way."}, "notes": ["The change that spin–orbit coupling makes to the gap is from HSE06 made self-consistent with it.", "In our tests on five halides of Tl or Pb, HSE06's gap with the coupling was 0.4 to 1.0 eV narrower than the measured one.", "Coordinates of k are in the reciprocal axes of the conventional cell.", "The remaining notes are on the crystal's structure and ground state.", "Nearly all the compounds of At from which the hull is built are copies of like elements' compounds, so a missing competing phase is likelier than usual.", "Spin–orbit coupling, left out unless a result names it, is strong in At. In our r²SCAN tests it raised four astatides' formation energies by 0.2 eV per At atom, lowered KAtF₄'s by as much, and narrowed the astatides' gaps by up to 0.9 eV."], "values": {"band_gap_eV": 3.42, "gap_type": "indirect", "valence_top_at": "Γ", "conduction_bottom_at": "zone-boundary point k = (0.5, 0.5, 0)", "least_direct_gap_eV": 3.65, "least_direct_gap_at": "zone-boundary point k = (0.5, 0.5, 0)", "band_gap_with_spin_orbit_eV": 3.18, "least_direct_gap_with_spin_orbit_eV": 3.3}, "structure": {"cell": {"a": 7.87, "c": 9.7}, "sites": [["Tl", "2a", 0, 0, 0], ["Tl", "8g", 0.0595, 0.2546, 0.619], ["At", "2c", 0, 0.5, 0.25], ["F", "8g", 0.0466, 0.3098, 0.8693], ["F", "8g", 0.0727, 0.2413, 0.2467]], "relaxed_in": "r²SCAN", "starting_structure": "a guess, made by putting other elements into another crystal's structure, with its cell estimated from like compounds, by learned potentials and a fit to DFT's volumes"}, "ground_state": {"method": "r²SCAN", "program": "dft", "energy_above_hull_meV_per_atom": 26, "band_gap_eV": 2.82, "band_gap_with_spin_orbit_eV": 2.56, "magnetic_order": "none"}, "run_times": {"this_property": ["HSE06 single point with band energies, 2 runs (14 atoms): 35 s (16 k-points, bands at 2 k-points) and 1.8 min (3×3×3 k-mesh, bands at 5 k-points) on 16 vCPUs (Intel Xeon).", "HSE06+SOC single point with band energies (14 atoms, 16 k-points, bands at 2 k-points): 3.2 min on 16 vCPUs (Intel Xeon).", "Together these used 90 vCPU-minutes."]}}